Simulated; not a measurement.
{"formula": "La8CoRhAu2", "space_group": "P2/m", "property": "plasma frequency and Fermi velocity", "method": {"name": "r²SCAN", "program": "The DFT code and BoltzTraP2 26.3.1", "known_error": "In our tests on 28 metals, its plasma frequencies missed the measured ones by 13% in the median and were mostly too high, most of all in the magnets Fe and FeSn, at 1.7 and 2.6 times the measured."}, "notes": ["BoltzTraP2 interpolated the bands from 3225 irreducible k-points. The sums over the Fermi surface are at 300 K, without spin–orbit coupling. The plasma frequency is Drude's, unscreened. All electrons are taken to have one mean free path λ, which isn't calculated. Correlations that make electrons heavier are left out.", "The remaining notes are on the crystal's structure and ground state.", "r²SCAN puts the magnetic metals Cr, Fe and Co too low in energy beside many of their compounds, so one that has been made can seem unstable, most of all where that element is among its competing phases."], "caution": "The crystal's structure or ground state is in some doubt; see the notes after the results.", "structure": {"cell": {"a": 5.576, "b": 9.692, "c": 7.796, "beta": 115.92}, "sites": [["La", "2m", 0.2005, 0, 0.7733], ["La", "2n", 0.2241, 0.5, 0.7609], ["La", "4o", 0.2932, 0.2458, 0.2272], ["Co", "1a", 0, 0, 0], ["Rh", "1b", 0, 0.5, 0], ["Au", "2k", 0, 0.2494, 0.5]], "relaxed_in": "r²SCAN", "starting_structure": "a calculated one from the Alexandria database"}, "values": {"plasma_frequency_eV": 2.41, "rms_fermi_velocity_1e5_m_per_s": 2.54, "resistivity_times_mean_free_path_1e-16_ohm_m2": 23.4, "lowest_plasma_frequency_eV": 2.02, "highest_plasma_frequency_eV": 2.78, "resistivity_times_mean_free_path_along_best_axis_1e-16_ohm_m2": 18.2, "resistivity_times_mean_free_path_along_worst_axis_1e-16_ohm_m2": 31.1}, "ground_state": {"method": "r²SCAN", "program": "dft", "energy_above_hull_meV_per_atom": 89, "magnetic_order": "none"}, "notes_on_the_results": {"notes": ["The plasma frequency is 2.78 eV at 15° from a, 2.39 along b and 2.02 at 15° from the normal to the ab plane, with a root mean square of 2.41. On their own k-mesh, these sums have 1.09 states per eV and atom at the Fermi level.", "The resistivity times λ is 18.2 × 10⁻¹⁶ Ω m² at 16° from a, 24.3 along b and 31.1 at 16° from the normal to the ab plane, with a harmonic mean of 23.4.", "The remaining notes are on the crystal's structure and ground state.", "The crystal's relaxation moved far from the starting structure."]}, "run_times": {"this_property": ["r²SCAN single point with band energies, 13 runs (12 atoms, 120 k-points): from 31 s to 2.2 min (both of those: bands at 320 k-points) on 16 vCPUs, summing to 15 min.", "BoltzTraP2, band interpolation and Boltzmann transport, 4 runs (12 atoms, 12 bands): from 2 s (70 irreducible k-points) to 8 s (1,180 irreducible k-points) on 4 vCPUs (AMD EPYC), summing to 16 s.", "BoltzTraP2, band interpolation and Boltzmann transport (12 atoms, 12 bands, 3,225 irreducible k-points): 23 s on 32 vCPUs (AMD EPYC).", "Together these used 4.2 vCPU-hours."]}}